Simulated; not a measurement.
{"series": "Ions by the loss of Me from V(O)Meₙ, in the gas", "what_changes": "the number of Me ligands, n", "about": "These values are gathered from the members' own records, and the series may have further members that aren't given here. A pair of members is compared in the methods that have both. The methods disagree on it if two put it in opposite orders, each by more than any stated margin, and it's otherwise too close to tell if one is within that margin. Signs are counted likewise. A percentage is null where the mean size is within the margin. Agreement between methods doesn't show that they're right.", "quantities": [{"quantity": "the threshold at 0 K of dissociative attachment, with the electron on what is lost, in eV", "methods_and_checks": ["A threshold is the least energy that an electron has to bring for the parts at rest, with no barrier or resonance calculated, and a negative one means that the step gives out energy. Single points in PySCF, in a triple-zeta basis with diffuse functions (quadruple zeta for CCSD(T)), on ωB97X-D3(BJ) structures, with a shared spin–orbit shift and, unless the value is vertical, zero-point energy. A member may never have been made. Each ion has the lowest form that any start reached. Other isomers weren't searched for, and may lie lower. Thresholds of attachment aren't checked against measurements."], "members": [{"member": "e⁻ + V(O)Me → VO + CH3⁻", "ωB97M-V": 2.35, "PBE0-D3(BJ)": 2.26, "r²SCAN-D4": 2.32, "B2GP-PLYP-D3(BJ)": 2.29, "CCSD(T)": 2.32}, {"member": "e⁻ + V(O)Me2 → V(O)Me + CH3⁻", "ωB97M-V": 2.39, "PBE0-D3(BJ)": 2.51, "r²SCAN-D4": 2.71, "B2GP-PLYP-D3(BJ)": 2.68, "CCSD(T)": 2.63}, {"member": "e⁻ + V(O)Me3 → V(O)Me2 + CH3⁻", "ωB97M-V": 2.28, "PBE0-D3(BJ)": 2.41, "r²SCAN-D4": 2.63, "B2GP-PLYP-D3(BJ)": 2.76, "CCSD(T)": 2.56}], "agreement": {"margin": 0.05, "all methods": {"on_each_member's_sign": {"agree": 3, "disagree": 0}, "on_each_pair's_order": {"agree": 0, "disagree": 2, "too_close_to_tell": 1}}, "PBE0-D3(BJ) against ωB97M-V": {"on_each_member's_sign": {"agree": 3, "disagree": 0}, "on_each_pair's_order": {"agree": 1, "disagree": 1, "too_close_to_tell": 1}, "mean_difference": 0.0533, "mean_absolute_difference_as_percent_of_the_mean_size": 4.8, "mean_absolute_difference_in_changes_between_members_as_percent_of_their_mean_size": 200.0}, "r²SCAN-D4 against ωB97M-V": {"on_each_member's_sign": {"agree": 3, "disagree": 0}, "on_each_pair's_order": {"agree": 1, "disagree": 1, "too_close_to_tell": 1}, "mean_difference": 0.213, "mean_absolute_difference_as_percent_of_the_mean_size": 10.0, "mean_absolute_difference_in_changes_between_members_as_percent_of_their_mean_size": 345.5}, "B2GP-PLYP-D3(BJ) against ωB97M-V": {"on_each_member's_sign": {"agree": 3, "disagree": 0}, "on_each_pair's_order": {"agree": 0, "disagree": 2, "too_close_to_tell": 1}, "mean_difference": 0.237, "mean_absolute_difference_as_percent_of_the_mean_size": 11.8, "mean_absolute_difference_in_changes_between_members_as_percent_of_their_mean_size": 490.9}, "CCSD(T) against ωB97M-V": {"on_each_member's_sign": {"agree": 3, "disagree": 0}, "on_each_pair's_order": {"agree": 1, "disagree": 1, "too_close_to_tell": 1}, "mean_difference": 0.163, "mean_absolute_difference_as_percent_of_the_mean_size": 7.8, "mean_absolute_difference_in_changes_between_members_as_percent_of_their_mean_size": 281.8}}}, {"quantity": "the threshold at 0 K of dissociative ionisation, in eV", "methods_and_checks": ["A threshold is the least energy that an electron has to bring for the parts at rest, with no barrier or resonance calculated, and a negative one means that the step gives out energy. Single points in PySCF, in a triple-zeta basis with diffuse functions (quadruple zeta for CCSD(T)), on ωB97X-D3(BJ) structures, with a shared spin–orbit shift and, unless the value is vertical, zero-point energy. A member may never have been made. Each ion has the lowest form that any start reached. Other isomers weren't searched for, and may lie lower. The check that follows covers only the members that are marked as within it. On 16 measured thresholds of dissociative ionisation (of halomethanes, three hydrides and three carbonyls), ωB97M-V is off by a mean of 0.25 eV (2.1%), which passes the limit of 3% that was set beforehand, as do its trends."], "members": [{"member": "e⁻ + V(O)Me → VO⁺ + CH3 + 2 e⁻", "ωB97M-V": 9.61, "PBE0-D3(BJ)": 9.64, "r²SCAN-D4": 9.79, "B2GP-PLYP-D3(BJ)": 9.47, "CCSD(T)": 9.65}, {"member": "e⁻ + V(O)Me2 → V(O)Me⁺ + CH3 + 2 e⁻", "ωB97M-V": 10.24, "PBE0-D3(BJ)": 10.22, "r²SCAN-D4": 10.23, "B2GP-PLYP-D3(BJ)": 10.12, "CCSD(T)": 10.32}, {"member": "e⁻ + V(O)Me3 → V(O)Me2⁺ + CH3 + 2 e⁻", "ωB97M-V": 10.49, "PBE0-D3(BJ)": 10.48, "r²SCAN-D4": 10.48, "B2GP-PLYP-D3(BJ)": 10.42, "CCSD(T)": 10.46}], "agreement": {"margin": 0.05, "all methods": {"on_each_member's_sign": {"agree": 3, "disagree": 0}, "on_each_pair's_order": {"agree": 3, "disagree": 0}}, "PBE0-D3(BJ) against ωB97M-V": {"on_each_member's_sign": {"agree": 3, "disagree": 0}, "on_each_pair's_order": {"agree": 3, "disagree": 0}, "mean_difference": 0.0, "mean_absolute_difference_as_percent_of_the_mean_size": 0.2, "mean_absolute_difference_in_changes_between_members_as_percent_of_their_mean_size": 5.7}, "r²SCAN-D4 against ωB97M-V": {"on_each_member's_sign": {"agree": 3, "disagree": 0}, "on_each_pair's_order": {"agree": 3, "disagree": 0}, "mean_difference": 0.0533, "mean_absolute_difference_as_percent_of_the_mean_size": 0.7, "mean_absolute_difference_in_changes_between_members_as_percent_of_their_mean_size": 21.6}, "B2GP-PLYP-D3(BJ) against ωB97M-V": {"on_each_member's_sign": {"agree": 3, "disagree": 0}, "on_each_pair's_order": {"agree": 3, "disagree": 0}, "mean_difference": -0.11, "mean_absolute_difference_as_percent_of_the_mean_size": 1.1, "mean_absolute_difference_in_changes_between_members_as_percent_of_their_mean_size": 8.0}, "CCSD(T) against ωB97M-V": {"on_each_member's_sign": {"agree": 3, "disagree": 0}, "on_each_pair's_order": {"agree": 3, "disagree": 0}, "mean_difference": 0.03, "mean_absolute_difference_as_percent_of_the_mean_size": 0.5, "mean_absolute_difference_in_changes_between_members_as_percent_of_their_mean_size": 12.5}}}, {"quantity": "the threshold at 0 K of dissociative attachment, with the electron on what remains, in eV", "methods_and_checks": ["A threshold is the least energy that an electron has to bring for the parts at rest, with no barrier or resonance calculated, and a negative one means that the step gives out energy. Single points in PySCF, in a triple-zeta basis with diffuse functions (quadruple zeta for CCSD(T)), on ωB97X-D3(BJ) structures, with a shared spin–orbit shift and, unless the value is vertical, zero-point energy. A member may never have been made. Each ion has the lowest form that any start reached. Other isomers weren't searched for, and may lie lower. Thresholds of attachment aren't checked against measurements."], "members": [{"member": "e⁻ + V(O)Me → VO⁻ + CH3", "note": "In the reference determinant of CCSD(T), VO⁻ is a mixture of spins (⟨S²⟩ is 2.18, against 2.00 for a pure triplet), which makes CCSD(T) and B2GP-PLYP-D3(BJ) less sure.", "ωB97M-V": 1.27, "PBE0-D3(BJ)": 1.26, "r²SCAN-D4": 1.34, "B2GP-PLYP-D3(BJ)": 1.28, "CCSD(T)": 1.17}, {"member": "e⁻ + V(O)Me2 → V(O)Me⁻ + CH3", "ωB97M-V": 1.27, "PBE0-D3(BJ)": 1.18, "r²SCAN-D4": 1.35, "B2GP-PLYP-D3(BJ)": 1.5, "CCSD(T)": 1.46}, {"member": "e⁻ + V(O)Me3 → V(O)Me2⁻ + CH3", "note": "ωB97M-V is 0.46 eV from CCSD(T) for this value, so the main value is unsure. CCSD(T) is unsure, since its triples move it by 0.82 eV for this value.", "ωB97M-V": 0.66, "PBE0-D3(BJ)": 0.77, "r²SCAN-D4": 1.17, "B2GP-PLYP-D3(BJ)": 1.37, "CCSD(T)": 1.12}], "agreement": {"margin": 0.05, "all methods": {"on_each_member's_sign": {"agree": 3, "disagree": 0}, "on_each_pair's_order": {"agree": 1, "disagree": 2}}, "PBE0-D3(BJ) against ωB97M-V": {"on_each_member's_sign": {"agree": 3, "disagree": 0}, "on_each_pair's_order": {"agree": 2, "disagree": 0, "too_close_to_tell": 1}, "mean_difference": 0.00333, "mean_absolute_difference_as_percent_of_the_mean_size": 6.6, "mean_absolute_difference_in_changes_between_members_as_percent_of_their_mean_size": 32.8}, "r²SCAN-D4 against ωB97M-V": {"on_each_member's_sign": {"agree": 3, "disagree": 0}, "on_each_pair's_order": {"agree": 2, "disagree": 0, "too_close_to_tell": 1}, "mean_difference": 0.22, "mean_absolute_difference_as_percent_of_the_mean_size": 20.6, "mean_absolute_difference_in_changes_between_members_as_percent_of_their_mean_size": 72.1}, "B2GP-PLYP-D3(BJ) against ωB97M-V": {"on_each_member's_sign": {"agree": 3, "disagree": 0}, "on_each_pair's_order": {"agree": 1, "disagree": 1, "too_close_to_tell": 1}, "mean_difference": 0.317, "mean_absolute_difference_as_percent_of_the_mean_size": 29.7, "mean_absolute_difference_in_changes_between_members_as_percent_of_their_mean_size": 114.8}, "CCSD(T) against ωB97M-V": {"on_each_member's_sign": {"agree": 3, "disagree": 0}, "on_each_pair's_order": {"agree": 1, "disagree": 0, "too_close_to_tell": 2}, "mean_difference": 0.183, "mean_absolute_difference_as_percent_of_the_mean_size": 23.4, "mean_absolute_difference_in_changes_between_members_as_percent_of_their_mean_size": 91.8}}}]}